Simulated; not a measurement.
{"formula": "ZnHPO4·H2O", "space_group": "P-1", "property": "one free layer's structure and bands, and the energy to peel it off the crystal", "method": {"name": "r²SCAN+rVV10, with HSE06 for the gap that is marked so", "program": "dft", "known_error": "In our tests its exfoliation energies lay within the wide scatter of measurements for three crystals and 35% under the one measurement for a fourth, the gaps of 11 monolayers were on average a fifth narrower than tunnelling spectra give on a substrate (which itself narrows them), and the ionisation energies of three dichalcogenides were within 0.15 eV of the usual values on a substrate, so that with the narrow gaps their affinities came out 0.4 to 0.6 eV too large, while wide-gap BN's ionisation energy was 1.5 eV too small. Those tests were all without HSE06."}, "notes": ["The layers touch through hydrogen atoms and may be held by hydrogen bonds, which hold none of the crystals in our tests.", "Here k is in the reciprocal vectors of the layer's cell.", "The layer's values leave out spin–orbit coupling.", "The shortest contact between the crystal's layers is H–O.", "The layer was relaxed with about 14 Å of vacuum between its images, keeping its symmetry, and wasn't tested for distortions or unstable vibrations. Its cell is converged to about 0.3% by its stress, with any steps made between relaxations in fixed cells.", "The space group and the ground state are the bulk crystal's, as are the sizes of the errors in the later notes, though their warnings about the method hold for the layer too.", "The remaining notes are on the crystal's structure and ground state.", "The gap in r²SCAN+rVV10 is typically 20 to 30% too narrow, by our tests."], "caution": "Some of these results are doubtful; see the notes after them.", "values": {"exfoliation_energy_meV_per_Å2": 46.0, "exfoliation_energy_meV_per_atom": 37, "exfoliation_energy_without_relaxing_the_layer_meV_per_Å2": 63.9, "layer_band_gap_eV": 4.93, "layer_gap_is_direct": false, "layer_least_direct_gap_eV": 5.07, "layer_valence_top_at": "k = (0.5, 0)", "layer_conduction_bottom_at": "Γ", "layer_band_gap_hse06_eV": 6.07, "layer_ionisation_energy_eV": 6.05, "layer_electron_affinity_eV": 1.12, "layer_magnetic_order": "none", "layer_thickness_between_outermost_nuclei_Å": 11.93, "layer_strain_when_freed_percent": {"least": -0.2, "greatest": 1.0}, "layer_spacing_in_the_crystal_Å": 11.63, "shortest_contact_between_layers_Å": 1.59}, "structure": {"free_layer": {"layer_group_in_its_standard_setting": "p-1", "cell": {"a": 6.45, "b": 7.633, "gamma": 98.71}, "columns": ["element", "x", "y", "height_Å"], "atoms": [["Zn", 0.0809, 0.8273, -3.513], ["Zn", 0.3727, 0.0821, -1.026], ["Zn", 0.8722, 0.652, -0.622], ["Zn", 0.1278, 0.348, 0.622], ["Zn", 0.6273, 0.9179, 1.026], ["Zn", 0.9191, 0.1727, 3.513], ["H", 0.4045, 0.3089, -5.966], ["H", 0.8694, 0.8216, -5.689], ["H", 0.721, 0.8883, -4.665], ["H", 0.0436, 0.5184, -4.393], ["H", 0.2789, 0.5757, -4.165], ["H", 0.7647, 0.1448, -3.568], ["H", 0.6965, 0.5455, -2.772], ["H", 0.8493, 0.4058, -2.508], ["H", 0.3986, 0.4092, -2.469], ["H", 0.6014, 0.5908, 2.469], ["H", 0.1507, 0.5942, 2.508], ["H", 0.3035, 0.4545, 2.772], ["H", 0.2353, 0.8552, 3.568], ["H", 0.7211, 0.4243, 4.165], ["H", 0.9564, 0.4816, 4.393], ["H", 0.279, 0.1117, 4.665], ["H", 0.1306, 0.1784, 5.689], ["H", 0.5955, 0.6911, 5.966], ["P", 0.4109, 0.1472, -4.191], ["P", 0.8833, 0.0732, -1.562], ["P", 0.3695, 0.6653, -1.307], ["P", 0.6305, 0.3347, 1.307], ["P", 0.1167, 0.9268, 1.562], ["P", 0.589, 0.8528, 4.191], ["O", 0.4098, 0.3284, -5.016], ["O", 0.8106, 0.7957, -4.813], ["O", 0.2204, 0.0189, -4.608], ["O", 0.1553, 0.6155, -4.556], ["O", 0.6162, 0.0787, -4.49], ["O", 0.8758, 0.1958, -2.815], ["O", 0.405, 0.2151, -2.75], ["O", 0.4211, 0.544, -2.529], ["O", 0.8393, 0.5341, -2.491], ["O", 0.9036, 0.8856, -2.037], ["O", 0.3246, 0.8336, -2.022], ["O", 0.0784, 0.1575, -0.79], ["O", 0.6852, 0.0694, -0.721], ["O", 0.173, 0.5729, -0.588], ["O", 0.5607, 0.6942, -0.39], ["O", 0.4393, 0.3058, 0.39], ["O", 0.827, 0.427, 0.588], ["O", 0.3148, 0.9306, 0.721], ["O", 0.9216, 0.8425, 0.79], ["O", 0.6754, 0.1664, 2.022], ["O", 0.0964, 0.1144, 2.037], ["O", 0.1607, 0.4659, 2.491], ["O", 0.5789, 0.456, 2.529], ["O", 0.595, 0.7849, 2.75], ["O", 0.1242, 0.8042, 2.815], ["O", 0.3837, 0.9213, 4.49], ["O", 0.8447, 0.3845, 4.556], ["O", 0.7796, 0.9811, 4.608], ["O", 0.1893, 0.2043, 4.813], ["O", 0.5902, 0.6716, 5.016]], "relaxed_in": "r²SCAN+rVV10"}, "bulk_crystal": {"cell": {"a": 6.389, "b": 7.648, "c": 12.286, "alpha": 72.59, "beta": 80.38, "gamma": 81.11}, "sites": [["Zn", "2i", 0.0043, 0.0542, 0.3016], ["Zn", "2i", 0.1413, 0.675, 0.9471], ["Zn", "2i", 0.3476, 0.8828, 0.0905], ["H", "2i", -0.0008, 0.79, 0.5286], ["H", "2i", 0.1802, 0.2867, 0.369], ["H", "2i", 0.1783, 0.5235, 0.7758], ["H", "2i", 0.2752, 1.0151, 0.5128], ["H", "2i", 0.3019, 0.2954, 0.6953], ["H", "2i", 0.3436, 0.6678, 0.7527], ["H", "2i", 0.3611, 0.4076, 0.4971], ["H", "2i", 0.3779, 0.0602, 0.6045], ["H", "2i", 0.3511, 0.4996, 0.2106], ["P", "2i", 0.1501, 0.1362, 0.8652], ["P", "2i", 0.3141, 0.6798, 0.3656], ["P", "2i", 0.3444, 0.287, 0.1132], ["O", "2i", 0.0624, 0.8115, 0.0675], ["O", "2i", 0.0968, 0.1832, 0.4043], ["O", "2i", 0.1408, 0.9708, 0.822], ["O", "2i", 0.1216, 0.8083, 0.3966], ["O", "2i", 0.1616, 0.4058, 0.0496], ["O", "2i", 0.1809, 0.3118, 0.7589], ["O", "2i", 0.1947, 0.6468, 0.7816], ["O", "2i", 0.2715, 0.4758, 0.4345], ["O", "2i", 0.3019, 0.9668, 0.5928], ["O", "2i", 0.2814, 0.0925, 0.1758], ["O", "2i", 0.3321, 0.0994, 0.9379], ["O", "2i", 0.3416, 0.6841, 0.2387], ["O", "2i", 0.3719, 0.3632, 0.2165], ["O", "2i", 0.4446, 0.7102, 0.966], ["O", "2i", 0.4796, 0.2797, 0.6019]], "relaxed_in": "r²SCAN+rVV10", "starting_structure": "a calculated one from the Materials Project"}}, "ground_state": {"method": "r²SCAN+rVV10", "program": "dft", "energy_above_hull_meV_per_atom": 0, "magnetic_order": "none"}, "notes_on_the_results": {"notes": ["The layer changes its shape when it's freed, with atoms moving by up to 1.2 Å.", "Where the edges lie is less sure than the gap, since other valleys may come close.", "In HSE06, by the DFT code, at the same positions and without spin–orbit coupling, the layer's gap is 6.07 eV, indirect by 0.11 eV. The crystal's gap in HSE06 is 6.35 eV.", "The lowest empty level lies so near the vacuum's that it may be a diffuse state, which spreads out from the layer's faces. Its depth, and so the gap and the affinity, can depend much on the functional."]}, "run_times": {"this_property": ["r²SCAN+rVV10 single point, 20 runs (60 atoms): from 14 s to 19 s (both of those: 36 k-points) on 16 vCPUs (AMD EPYC), summing to 5.6 min.", "r²SCAN+rVV10 relaxation in a fixed cell, 10 runs (60 atoms): from 35 s (12 k-points, cell with vacuum, 10 steps) to 81 s (12 k-points, cell with vacuum, 22 steps) on 16 vCPUs (AMD EPYC), summing to 8.3 min.", "r²SCAN+rVV10 single point with band energies, 2 runs (60 atoms, 12 k-points, cell with vacuum): 46 s (bands at 28 k-points) and 51 s (bands at 46 k-points) on 16 vCPUs (AMD EPYC).", "HSE06 single point with band energies (60 atoms, 9 k-points, bands at 2 k-points, cell with vacuum): 42 s on 32 vCPUs (AMD EPYC).", "HSE06 single point with band energies (60 atoms, 12 k-points, bands at 2 k-points): 39 s on 16 vCPUs (AMD EPYC).", "Together these used 4.7 vCPU-hours."]}}